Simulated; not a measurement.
{"title": "Li dissolved in C49 TiSi₂", "series": ["Guests in C49 TiSi₂, between the sites", "Guests in C49 TiSi₂, on the Si site", "Guests in C49 TiSi₂, on the Ti site", "Li in silicides, between the sites", "Li in silicides, on a metal's site", "Li in silicides, on a non-metal's site"], "method": "Plane-wave PAW DFT in our DFT code, in a neutral periodic cell of the ideal crystal, of fixed size, at 0 K, with no zero-point energy or spin–orbit coupling. The learned potential PET-OMat-S 1.0 proposed starting structures, and gives none of the values. r²SCAN relaxed them with quicker settings: a 2×2×2 k-mesh, a smearing of 0.2 eV, coarser grids, larger cores for a host's late metals, and plane waves that fade out around 390 eV. r²SCAN's energies are single points at those structures, on a 5×5×5 mesh (interpolated from a coarser one) with that cutoff at 390 eV and a search for lower electronic and magnetic states, and are extrapolated from a smearing of 0.1 eV to none. PBEsol, RPBE and optB86b-vdW gave single points on the coarse mesh, with spin only where r²SCAN has moments and with those structures stretched to each one's own lattice, and take r²SCAN's correction for the mesh.", "definitions": "A solution energy is that of putting one guest atom in the crystal, and is positive where that costs energy. The guest comes from body-centred cubic Li. A removed host atom goes to a reservoir at either of two limits. Each is where the host meets that pure element (hexagonal close-packed Ti; diamond-cubic Si) or, if that comes first, where the other element's vacancies cost nothing. Each method has its own limits, which are named as in r²SCAN. These are outer bounds, which ignore antisites, the host's other compounds and any that the guest would form. A relaxation volume is by how much the defect would swell the crystal at a fixed shape (which the bulk modulus also assumes), from the cell's pressure. The strain energy is roughly what that swelling would take off the solution energy, and hasn't been taken off. A route's highest saddle includes the making of any vacancy, and so is its activation energy in equilibrium, along its easiest direction. Routes and sites that aren't listed aren't compared, and may be lower.", "known_errors": "These solution energies haven't been checked against measurements. Interstitials' barriers in compounds haven't been checked against measurements. In compounds, activation energies were on average 51% off the measured ones, and 9 of 10 were too high. That misses our mark for the values. In tests, a final mesh 1.6 times as dense moved 9 solution energies by 0.03 eV on average (0.9% of their size, and 0.06 eV at most). Cells of twice the size moved 15 solution energies by 0.05 eV on average (1.4% of their size, and 0.19 eV at most). VASP in our DFT code's place moved 9 solution energies by 0.01 eV on average (0.3% of their size, and 0.03 eV at most).", "host": {"name": "C49 TiSi₂", "structure": "ZrSi₂ type (C49)", "space_group": "Cmcm (63)", "r²SCAN lattice constants, Å": [3.527, 13.514, 3.565], "r²SCAN bulk modulus, GPa": 139, "supercell": "120 sites, at least 13.2 Å from their images", "formation energy, eV per atom": {"r²SCAN": -0.55, "PBEsol": -0.67, "RPBE": -0.52, "optB86b-vdW": -0.57}, "r²SCAN mean Bader charges, e": {"Ti": 1.25, "Si": -0.62}, "r²SCAN chemical potentials, in eV from the pure elements'": {"Ti-rich (where Si vacancies cost nothing)": {"Ti": -0.25, "Si": -0.71}, "Si-rich": {"Ti": -1.66, "Si": 0.0}}}, "sites": {"on the Ti site": {"solution energy, eV": {"against pure Ti": {"r²SCAN": 2.27, "PBEsol": 2.27, "RPBE": 2.02, "optB86b-vdW": 2.12}, "Ti-rich (where Si vacancies cost nothing)": {"r²SCAN": 2.02, "PBEsol": 2.27, "RPBE": 1.83, "optB86b-vdW": 2.12}, "Si-rich": {"r²SCAN": 0.61, "PBEsol": 0.26, "RPBE": 0.45, "optB86b-vdW": 0.42}}, "agreement": "r²SCAN, PBEsol, RPBE and optB86b-vdW put its value against pure Ti from 2.02 to 2.27 eV, a spread of 11% of r²SCAN's value.", "in r²SCAN": {"guest's nearest atoms' distances, Å": {"Si": [2.54, 2.54, 2.55, 2.55, 2.68, 2.68, 2.7, 2.7, 2.71, 2.71], "Ti": [3.24, 3.25]}, "guest's Bader charge, e": 0.86, "guest's Bader volume, Å³": 3.0, "guest's moment, μB": 0.0, "relaxation volume, Å³": 0.8, "those distances in the perfect crystal, Å": {"Si": [2.58, 2.58, 2.58, 2.58, 2.66, 2.66, 2.66, 2.66, 2.81, 2.81], "Ti": [3.31, 3.31]}, "guest's distance from the site, Å": 0.08, "largest move of a host atom, Å": 0.05, "strain energy of the fixed cell, eV": 0.0, "atoms around the guest (x y z from it, Å)": "Si -1.75 0.50 1.77; Si 1.75 0.50 1.77; Si -1.75 0.49 -1.79; Si 1.75 0.50 -1.79; Si 0.00 -2.02 1.76; Si 0.00 -2.01 -1.78; Si -1.76 -2.05 -0.01; Si 1.76 -2.05 -0.01; Si -1.76 2.06 -0.01; Si 1.76 2.06 -0.01; Ti 0.00 2.71 1.78; Ti 0.00 2.71 -1.80"}}, "on the Si site": {"solution energy, eV": {"against pure Si": {"r²SCAN": 0.03, "PBEsol": 0.37, "RPBE": 0.08, "optB86b-vdW": 0.16}, "Ti-rich (where Si vacancies cost nothing)": {"r²SCAN": -0.67, "PBEsol": -0.64, "RPBE": -0.61, "optB86b-vdW": -0.69}, "Si-rich": {"r²SCAN": 0.03, "PBEsol": 0.37, "RPBE": 0.08, "optB86b-vdW": 0.16}}, "agreement": "r²SCAN, PBEsol, RPBE and optB86b-vdW put its value against pure Si from 0.03 to 0.37 eV.", "in r²SCAN": {"guest's nearest atoms' distances, Å": {"Si": [2.44, 2.45, 2.76, 2.76, 2.79, 2.8], "Ti": [2.61, 2.61, 2.61, 2.61, 3.13, 3.13]}, "guest's Bader charge, e": 0.82, "guest's Bader volume, Å³": 2.9, "guest's moment, μB": 0.0, "relaxation volume, Å³": 0.9, "those distances in the perfect crystal, Å": {"Si": [2.38, 2.38], "Ti": [2.58, 2.58, 2.58, 2.58, 2.81, 2.81]}, "guest's distance from the site, Å": 0.39, "largest move of a host atom, Å": 0.22, "strain energy of the fixed cell, eV": 0.0, "atoms around the guest (x y z from it, Å)": "Si 0.00 1.78 1.68; Si 0.00 1.77 -1.68; Ti 1.82 -0.21 1.86; Ti -1.82 -0.21 1.86; Ti 1.82 -0.21 -1.87; Ti -1.82 -0.21 -1.87; Si 1.75 -2.13 0.00; Si -1.75 -2.14 0.00; Si 0.00 -2.16 1.78; Si 0.00 -2.16 -1.78; Ti 1.78 2.57 0.00; Ti -1.78 2.57 0.00", "each Wyckoff site's energy over the lowest, with the quicker settings, eV": [["4c", 0.0], ["4c", 0.07]]}}, "added, as an interstitial": {"solution energy, eV": {"r²SCAN": 2.02, "PBEsol": 2.06, "RPBE": 1.95, "optB86b-vdW": 1.94}, "agreement": "r²SCAN, PBEsol, RPBE and optB86b-vdW put it from 1.94 to 2.06 eV, a spread of 6% of r²SCAN's value.", "in r²SCAN": {"form": "The guest lies off the sites, 1.73 Å from the nearest.", "guest's nearest atoms' distances, Å": {"Si": [2.08, 2.14, 2.14, 2.16, 2.16]}, "guest's Bader charge, e": 0.76, "guest's Bader volume, Å³": 2.3, "guest's moment, μB": 0.0, "relaxation volume, Å³": 12.2, "atoms around the guest (x y z from it, Å)": "Si 0.00 2.08 0.00; Si 1.92 -0.95 0.00; Si -1.92 -0.95 0.00; Si 0.00 -0.95 1.93; Si 0.00 -0.95 -1.94; Ti 1.75 1.11 1.77; Ti 1.75 1.11 -1.77; Ti -1.75 1.11 1.77; Ti -1.75 1.11 -1.77; Ti 0.00 -2.85 0.00", "strain energy of the fixed cell, eV": 0.04}}}, "compared": {"Ti-rich (where Si vacancies cost nothing)": {"lowest of these sites": {"r²SCAN": "Si site", "PBEsol": "Si site", "RPBE": "Si site", "optB86b-vdW": "Si site"}, "each route's highest saddle over the guest on its lowest site, eV": {"as an interstitial": {"r²SCAN": 4.88, "PBEsol": 4.95, "RPBE": 4.59, "optB86b-vdW": 4.79}, "by Si vacancies": {"r²SCAN": 1.12, "PBEsol": 0.95, "RPBE": 0.9, "optB86b-vdW": 0.82}}, "lowest of these routes": {"r²SCAN": "by Si vacancies", "PBEsol": "by Si vacancies", "RPBE": "by Si vacancies", "optB86b-vdW": "by Si vacancies"}}, "Si-rich": {"lowest of these sites": {"r²SCAN": "Si site", "PBEsol": "Ti site", "RPBE": "Si site", "optB86b-vdW": "Si site"}, "each route's highest saddle over the guest on its lowest site, eV": {"as an interstitial": {"r²SCAN": 4.18, "PBEsol": 4.05, "RPBE": 3.9, "optB86b-vdW": 3.94}, "by Si vacancies": {"r²SCAN": 1.83, "PBEsol": 2.07, "RPBE": 1.59, "optB86b-vdW": 1.67}}, "lowest of these routes": {"r²SCAN": "by Si vacancies", "PBEsol": "by Si vacancies", "RPBE": "by Si vacancies", "optB86b-vdW": "by Si vacancies"}}}, "run_times": ["r²SCAN relaxation of the perfect supercell, in our DFT code (120 atoms): 64 s on 16 vCPUs (AMD EPYC).", "r²SCAN single points at the full cutoff, on the fine mesh with a search for lower electronic states, and on the coarse mesh, in our DFT code, 8 runs (120 to 121 atoms): 26 to 57 s each on one H100.", "single points in PBEsol, RPBE, optB86b-vdW, in our DFT code, 4 runs (120 to 121 atoms): 9 to 39 s each on one H100.", "relaxations of a reference crystal or molecule in each functional, in our DFT code, 8 runs (2 to 8 atoms): 5 to 69 s each on 8 vCPUs (AMD EPYC).", "a search for single sites' forms with the learned potential PET-OMat-S 1.0, which only proposes structures, 2 runs (120 atoms): 58 to 183 s each on 4 vCPUs (Intel Xeon).", "r²SCAN relaxations of one site, in our DFT code, 2 runs (120 atoms): 84 to 449 s each on 8 vCPUs (AMD EPYC 9755).", "a search for forms and paths with the learned potential PET-OMat-S 1.0, which only proposes structures (121 atoms): 1,898 s on 8 vCPUs (AMD EPYC).", "a stretch of the search for the lowest path, which is many r²SCAN relaxations and elastic bands, in our DFT code (121 atoms): 238 s on one H100."]}